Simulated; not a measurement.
{"guest": "Ge", "face": "W(100)", "about": "Ge in place of W, from the face inwards. That bears on whether it gathers at the face of a growing film of W, or is buried in it.", "method": "Plane-wave PAW DFT in VASP 6.6.1, with its usual datasets at 450 eV. rev-vdW-DF2 made the structures, from the proposals of the learned potential PET-MAD. RPBE, BEEF-vdW and r²SCAN+rVV10 are single points on those, with all lengths scaled to each one's own lattice. The face is an ideal one, in a small cell with no other defect, and energies are electronic unless they say otherwise. The slab is W56, 9.4 Å thick with its lowest 16 atoms held, in a cell of 0.81 nm² by 23 Å. Its k-mesh is 3×3 for structures and 4×4 shifted for energies, which are extrapolated from a Gaussian smearing of 0.2 eV, and have a dipole correction. The slab's runs have no spin, and each state was tested for a magnet from one start in rev-vdW-DF2. Against rev-vdW-DF2's, lengths are +0.8% in RPBE, +0.5% in BEEF-vdW, -0.1% in r²SCAN+rVV10. The guest is counted from solid Ge, and the atom that it replaces from solid W.", "search": "One W atom was replaced in each of 4 of its planes. At each site, PET-MAD relaxed 32 starts up to 1.5 Å off the site, and DFT the lowest one or two that stayed within 2.4 Å of it and left the other atoms on theirs. Any structure in which whole planes of the film had slid was set aside, even if lower, since these values are for the unfaulted film. The guest may be lower between the atoms, on top of the face, or where a neighbour has filled the site, none of which is sought here, and nor is any barrier.", "known_errors": ["Our check against measurements, mostly quoted ones, had only lone atoms in pure metals, with no halogen and only two on a lattice site. It added the interstitials' zero-point energies. For the deepest H's energy against the enthalpy of solution in the bulk, in 14 cases (H), rev-vdW-DF2 was off by a mean 0.11 eV (24% of their mean size), and by 21% in the changes between them, which met our mark. The first figure is 42% in RPBE, 52% in BEEF-vdW and 23% in r²SCAN+rVV10. For the face's state against the deepest, beside the enthalpy of segregation, in 15 cases (C, S, Si and H), rev-vdW-DF2 was off by a mean 0.29 eV (23% of their mean size), and by 56% in the changes between them, which missed our mark. The first figure is 25% in RPBE, 25% in BEEF-vdW and 30% in r²SCAN+rVV10. Those on a lattice site were off by 0.70 eV (50%) and 0.75 eV (79%), against measurements that we had marked beforehand as weak.", "In random samples, the differences between a case's states and tops moved by a mean 0.01 eV (1% of their mean size) and at most 0.10 eV, in 174 cases, with two more k-points each way in rev-vdW-DF2. Lone atoms' formation energies then moved by a mean 0.01 eV (1% of their mean size) and at most 0.14 eV, in 171 cases. The Bader charges' grid wasn't tested.", "Our DFT code, a second code with its own datasets, differed on the energies between states and tops by a mean 0.02 eV (1% of their mean size) and at most 0.14 eV, in 122 cases, and in r²SCAN+rVV10 by a mean 0.02 eV (1% of their mean size) and at most 0.15 eV, in 122 cases. It didn't repeat the formation energies.", "On lattice sites, a larger slab moved those differences in rev-vdW-DF2 by a mean 0.11 eV (13% of their mean size) and at most 0.53 eV, in 18 cases, and the formation energies by a mean 0.09 eV (5% of their mean size) and at most 0.59 eV, in 20 cases.", "Between the atoms, a larger slab moved those differences in rev-vdW-DF2 by a mean 0.08 eV (4% of their mean size) and at most 0.37 eV, in 9 cases, and the formation energies by a mean 0.05 eV (4% of their mean size) and at most 0.20 eV, in 9 cases.", "With three times the starts, on the same potential, 1 of 119 states and 1 of 15 tops were new or over 0.05 eV lower."], "sites": [{"site_under_the_outermost_atoms_Å": 0.0, "the_guest_lies": "in the site", "formation_energy_eV": {"rev-vdW-DF2": -1.68, "RPBE": -1.56, "BEEF-vdW": -1.63, "r²SCAN+rVV10": -1.72, "range": "0.16 eV, 10% of their mean size", "signs": "agree"}, "energy_over_that_at_4.6_Å_eV": {"rev-vdW-DF2": -3.18, "RPBE": -3.11, "BEEF-vdW": -3.22, "r²SCAN+rVV10": -3.25, "range": "0.14 eV, 4% of their mean size", "signs": "agree"}, "in_rev-vdW-DF2": {"move_off_the_site_Å": 0.23, "height_over_the_clean_face's_outermost_atoms_Å": 0.09, "nearest_neighbours_Å": {"W": [2.73, 2.74, 2.74, 2.74, 3.12, 3.12, 3.12]}, "bader_charge_e": -0.35, "largest_move_of_a_film_atom_Å": 0.28, "it_and_its_neighbours_Å": "Ge 0.00 0.00 0.09; W -2.24 0.00 -1.47; W 0.04 2.27 -1.44; W 0.04 -2.27 -1.44; W 2.26 0.00 -1.46; W -2.18 -2.23 -0.06; W -2.18 2.23 -0.06; W 0.03 0.00 -3.03"}}, {"site_under_the_outermost_atoms_Å": 1.5, "the_guest_lies": "in the site", "formation_energy_eV": {"rev-vdW-DF2": 1.13, "RPBE": 1.19, "BEEF-vdW": 1.21, "r²SCAN+rVV10": 1.18, "range": "0.08 eV, 7% of their mean size", "signs": "agree"}, "energy_over_that_at_4.6_Å_eV": {"rev-vdW-DF2": -0.37, "RPBE": -0.36, "BEEF-vdW": -0.37, "r²SCAN+rVV10": -0.36, "range": "0.01 eV, 3% of their mean size", "signs": "agree"}, "in_rev-vdW-DF2": {"move_off_the_site_Å": 0.31, "height_over_the_clean_face's_outermost_atoms_Å": -1.36, "nearest_neighbours_Å": {"W": [2.5, 2.61, 2.72, 2.72, 2.75, 2.87, 2.87, 2.89, 2.89]}, "bader_charge_e": -0.34, "largest_move_of_a_film_atom_Å": 0.19, "it_and_its_neighbours_Å": "Ge 0.00 0.00 -1.36; W 2.19 0.00 -0.15; W -1.97 0.00 -3.07; W 0.59 -2.29 -0.03; W 0.59 2.29 -0.03; W -2.33 0.00 0.09; W 0.35 2.26 -3.08; W 0.35 -2.26 -3.08; W -1.86 2.22 -1.43; W -1.86 -2.22 -1.43"}}, {"site_under_the_outermost_atoms_Å": 3.1, "the_guest_lies": "in the site", "formation_energy_eV": {"rev-vdW-DF2": 1.03, "RPBE": 1.09, "BEEF-vdW": 1.12, "r²SCAN+rVV10": 1.06, "range": "0.09 eV, 8% of their mean size", "signs": "agree"}, "energy_over_that_at_4.6_Å_eV": {"rev-vdW-DF2": -0.47, "RPBE": -0.46, "BEEF-vdW": -0.47, "r²SCAN+rVV10": -0.47, "range": "0.01 eV, 2% of their mean size", "signs": "agree"}, "in_rev-vdW-DF2": {"move_off_the_site_Å": 0.05, "height_over_the_clean_face's_outermost_atoms_Å": -3.12, "nearest_neighbours_Å": {"W": [2.71, 2.73, 2.73, 2.76, 2.78, 2.79, 2.79, 2.83, 3.08, 3.09, 3.13, 3.13, 3.21, 3.21]}, "bader_charge_e": -0.29, "largest_move_of_a_film_atom_Å": 0.05, "it_and_its_neighbours_Å": "Ge 0.00 0.00 -3.12; W 2.23 0.00 -4.66; W -0.04 2.26 -4.66; W -0.04 -2.26 -4.66; W -2.29 0.00 -4.66; W -2.24 0.00 -1.48; W -0.06 2.25 -1.47; W -0.06 -2.25 -1.47; W 2.29 0.00 -1.46; W 0.20 0.00 -0.05; W -0.04 0.00 -6.22; W 2.19 2.23 -3.08; W 2.20 -2.24 -3.08; W -2.29 2.25 -3.08; W -2.29 -2.25 -3.08"}}, {"site_under_the_outermost_atoms_Å": 4.6, "the_guest_lies": "in the site", "formation_energy_eV": {"rev-vdW-DF2": 1.5, "RPBE": 1.55, "BEEF-vdW": 1.59, "r²SCAN+rVV10": 1.53, "range": "0.09 eV, 6% of their mean size", "signs": "agree"}, "in_rev-vdW-DF2": {"move_off_the_site_Å": 0.01, "height_over_the_clean_face's_outermost_atoms_Å": -4.65, "nearest_neighbours_Å": {"W": [2.74, 2.76, 2.76, 2.76, 2.77, 2.77, 2.77, 2.77, 3.13, 3.15, 3.15, 3.16, 3.17, 3.17]}, "bader_charge_e": -0.34, "largest_move_of_a_film_atom_Å": 0.04, "it_and_its_neighbours_Å": "Ge 0.00 0.00 -4.65; W 2.24 0.00 -3.06; W -2.25 0.00 -6.24; W 0.03 2.27 -3.06; W 0.03 -2.27 -3.06; W 0.01 -2.26 -6.25; W 0.01 2.26 -6.25; W -2.28 0.00 -3.06; W 2.27 0.00 -6.25; W -0.03 0.00 -1.51; W -2.22 -2.23 -4.65; W -2.22 2.23 -4.65; W 0.01 0.00 -7.81; W 2.25 -2.24 -4.65; W 2.25 2.24 -4.65"}}], "run_times": ["rev-vdW-DF2 single points on a crystal at several volumes in VASP, 2 runs (1 to 2 atoms): 403 to 756 s each on 16 vCPUs (AMD EPYC).", "RPBE single points on a crystal at several volumes in VASP, 2 runs (1 to 2 atoms): 21 to 40 s each on 16 vCPUs (AMD EPYC).", "BEEF-vdW single points on a crystal at several volumes in VASP, 2 runs (1 to 2 atoms): 228 to 414 s each on 16 vCPUs (AMD EPYC, Intel Xeon).", "r²SCAN+rVV10 single points on a crystal at several volumes in VASP, 2 runs (1 to 2 atoms): 94 to 207 s each on 16 vCPUs (AMD EPYC).", "a search with the learned potential PET-MAD, 5 runs (56 atoms): 46 to 100 s each on 16 vCPUs (AMD EPYC).", "rev-vdW-DF2 relaxation of a slab in VASP, with the learned potential PET-MAD choosing the steps, 8 runs (56 atoms): 1,185 to 2,717 s each on 16 vCPUs (AMD EPYC, Intel Xeon).", "rev-vdW-DF2 single point on a slab in VASP, with Bader's charges by critic2, 5 runs (56 atoms): 825 to 1,352 s each on 16 vCPUs (AMD EPYC, Intel Xeon).", "RPBE, BEEF-vdW and r²SCAN+rVV10 single points on a slab in VASP, 5 runs (56 atoms): 3,088 to 5,602 s each on 16 vCPUs (AMD EPYC, Intel Xeon).", "rev-vdW-DF2 test for spin in VASP, 5 runs (56 atoms): 1,899 to 3,098 s each on 16 vCPUs (AMD EPYC, Intel Xeon)."]}